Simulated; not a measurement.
{"formula": "Cu2ZnSiTe4", "space_group": "I-42m", "property": "point defect", "of": {"defect": "Al on Zn's site"}, "method": {"name": "DD-RSH-CAM supercell at one k-point, with the atoms relaxed from where r²SCAN+rVV10 left them after a search in PBEsol, and corrected for its size, with r²SCAN+rVV10's changes of energy in a larger supercell of 128 atoms", "program": "VASP 6.6.1, with our DFT code for the band gap and the permittivities, and pydefect 0.10.1 for the correction", "known_error": "Seventeen donors' levels were 0.19 eV from measured ones on average, but the six deeper than 0.1 eV were 0.4 off and the worst 1.7; those tests had no larger supercell and no relaxation in the hybrid."}, "notes": ["Charges from +1 to −1 were calculated, in a supercell of 48 atoms whose images lie 11.1 Å apart. There, at one mean-value k-point, away from Γ, VASP relaxed seven defect structures with PBEsol, and then, with r²SCAN+rVV10, the best at each charge that the defect held. A relaxation stops, often at its first step in the second functional, once it is predicted to gain under 4 meV more in the first or 8 meV in the second, and that gain is counted. One that runs out of steps may have up to 50 meV left. The size correction (after Kumagai and Oba) uses a static permittivity of 12.6 to 12.7 by axis.", "Only the nearest neighbours are listed, so longer bonds may be left out.", "The remaining notes are on the crystal's structure and ground state.", "r²SCAN+rVV10 puts Cu's and Ag's filled d levels too high, so such a compound's gap is typically 0.6 to 1.1 eV too narrow, and can close.", "With spin–orbit coupling a gap in r²SCAN+rVV10 is usually too narrow, so it needn't be nearer the real one than the gap without."], "caution": "Some of these results are doubtful; see the notes after them.", "values": {"host_band_gap_eV": 1.38, "stable_charges": [1, 0], "further_charges_may_be_stable": true, "transition_levels": [{"charges": "+1/0", "above_valence_band_eV": null, "below_conduction_band_eV": null}]}, "structure": {"cell": {"a": 5.947, "c": 11.842}, "sites": [["Cu", "4d", 0, 0.5, 0.25], ["Zn", "2a", 0, 0, 0], ["Si", "2b", 0, 0, 0.5], ["Te", "8i", 0.2422, 0.2422, 0.3703]], "relaxed_in": "r²SCAN+rVV10", "starting_structure": "a calculated one from the Materials Project"}, "ground_state": {"method": "r²SCAN+rVV10", "program": "our DFT code", "energy_above_hull_meV_per_atom": 11, "magnetic_order": "none"}, "notes_on_the_results": {"notes": ["VASP then relaxed the perfect cell and two of the defect's structures in DD-RSH-CAM, on the same lattice but without dispersion forces. The perfect cell's atoms moved by up to 0.05 Å, which gained 0.25 eV, and the defect's structures were given the same moves beforehand. The valence-band top is the perfect cell's highest level, moved by r²SCAN's step from its k-point to the true top. The gap of 1.38 eV is DD-RSH-CAM's by our DFT code on r²SCAN's structure, plus the 0.17 eV by which relaxing widened it at the cell's k-point. These values leave out spin–orbit coupling, which narrows the ground state's gap by 0.17 eV. DD-RSH-CAM's share of exact exchange falls from 100% at short range to 9% at long range, which is the inverse of the crystal's electronic permittivity, and is half way between at 0.4 Å. In our tests DD-RSH-CAM gives Cu₂O its measured gap, but makes those of CuCl, CuBr and CuI 0.5 to 0.8 eV too wide.", "A carrier is widely spread in the hybrid. In so small a cell its exchange with itself and the size correction then make its level too deep, so that isn't settled.", "With r²SCAN+rVV10, VASP also relaxed the states that are stable or nearly so in a larger supercell, of 128 atoms whose images lie 16.8 Å apart, and corrected them likewise. That changed their energies by +0.01 eV at +1. DD-RSH-CAM wasn't run in that cell, and its energies at those charges are given the same changes.", "As the Fermi level rises through the gap, the defect's charge goes from +1 to 0. (+1/0) isn't settled, and came out 1.24 eV above the valence-band top and 0.14 eV below the conduction-band bottom. No negative state was found to be stable in the gap.", "Counting from the valence-band top, the study from r²SCAN+rVV10's energies, in HSE06's gap of 1.0 eV, has (+1/0) shallow, about 0.019 eV from the conduction-band bottom by a hydrogen-like model.", "At a charge of +1, it has 4 Te at 2.64 Å, where Zn had 4 Te at 2.67 Å. At a charge of 0, with one unpaired electron and 72% of the atoms' spin on two Si, four Te and one Al, it has 4 Te at 2.57 to 2.65 Å, where Zn had 4 Te at 2.67 Å.", "The defect's own relaxation in DD-RSH-CAM gained 0.04 eV at +1 and 0.05 eV at 0. At a charge of 0 a carrier has a wide orbital, which in so small a cell gains up to 0.16 eV too much by exchange with itself, so it may be bound that much less.", "At a charge of −1 the extra electrons spread widely from each of the search's usual starting structures that settled in PBEsol, whose conduction band lies too low. So three distorted starting structures were relaxed again at a k-point where that band lies 0.28 eV higher. None gave a settled structure with those electrons localised in the gap. A DX centre isn't ruled out."]}, "run_times": {"this_property": ["Our DFT code, r²SCAN DFPT permittivity and Born charges with their ground state (8 atoms, 200 k-points, further k-points of its own for the field's response): 82 s on 4 vCPUs (AMD EPYC 9R45).", "Our DFT code, RPA@r²SCAN dielectric matrix at one q-point with its ground state (8 atoms, 4 k-points, 874 empty bands, 150 eV screening cutoff): 21 s on 16 vCPUs (AMD EPYC).", "Our DFT code, DD-RSH-CAM single point (8 atoms, 75 k-points): 45 s on 16 vCPUs (AMD EPYC).", "Our DFT code, DD-RSH-CAM's screened stand-in single point with band energies (8 atoms, 75 k-points, bands at 3 k-points): 79 s on 16 vCPUs (AMD EPYC).", "Our DFT code, r²SCAN single point, 2 runs (8 atoms): 11 s (200 k-points) and 14 s (75 k-points) on 4 vCPUs (Intel Xeon).", "Our DFT code, r²SCAN single point with band energies, 3 runs (8 atoms): from 9 s (5×5×5 k-mesh, bands at 4 k-points) to 24 s (147 k-points, bands at 70 k-points) on 4 vCPUs (Intel Xeon 6975P-C), summing to 44 s.", "Our DFT code, HSE06 single point with band energies (8 atoms, 75 k-points, bands at 3 k-points): 61 s on 16 vCPUs (AMD EPYC).", "Our DFT code, r²SCAN DFPT Γ-point phonons, permittivity and Born charges with their ground state (8 atoms, 200 k-points, further k-points of its own for the field's response): 5.5 min on 4 vCPUs (Intel Xeon Platinum 8488C).", "pydefect, finite-size charge corrections, 8 runs: 2 to 3 s each on 4 vCPUs (AMD EPYC), summing to 18 s.", "Its runs, timed or not, include those on the perfect crystal, and the semilocal search for the defect's structures."]}}